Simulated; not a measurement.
{"material": "amorphous SiO₂/largely crystalline HfO₂ with an oxide layer of 75% Po and 25% Lu", "family": "dipole layers between amorphous silica and largely crystalline hafnia", "design": {"dopant": "Lu", "codopant": "Po", "share": 75}, "added_cations_1e14_per_cm2": {"Lu": 1.81, "Po": 5.44}, "method": "Learned potentials made this structure. NEP89 quenched the two films, and PET-MAD relaxed them, and then, with every mass set to 25 u, melted the middle of the stack at 5000 K, held it at 3200 K for 4.5 ps, cooled it to 1400 K in 9 ps and then to 100 K, and relaxed it. r²SCAN at 500 eV (PAW, Γ point, dipole correction) then relaxed it for up to 12 steps, towards 0.12 eV/Å. Atoms tagged 0 stayed where the potentials put them, and those tagged 2 moved as one body. The undoped stacks' and crystalline oxides' values were calculated beforehand in the DFT code, with the same PAW files. A threshold shift is the vacuum step of a blank, which is the same stack with a layer of HfO₂, less this stack's.", "check_against_measurements": "This method missed its check: for six elements, differences between mean shifts were 0.32 V off, where 0.25 was allowed and predicting no change gives 0.44. That supports a large change's direction, and not its size. The other quantities are unchecked. No measured shift was compared for Lu. No measured shift was compared for Po.", "limits": "There is no silicon channel, gate metal or fixed charge, and the layer was put at the interface by hand. The potentials have no explicit long-range electrostatics. PET-MAD's energies favour large dipoles more than r²SCAN's do, so it probably exaggerates differences between layers. The slab's free faces can set its gap. The melt's height is fixed by an assumed volume for each oxide, which the added thickness mostly repeats.", "note": "This is one small glass. Its step scatters from glass to glass by 0.6 to 1.2 V, depending on the layer, so only the mean of many is a prediction. A state's shares are as the DFT code divides it among the atoms, and another division would give other shares.", "zero_of_the_shifts": "The blank only adds HfO₂ to HfO₂, which should shift nothing, yet its vacuum step lies 0.26 ± 0.05 V from that of the stack with no layer, for an unknown cause. So the zero of these shifts is unsure by about that much, and those from the blank were mostly more negative than the measured ones.", "threshold_shift_of_all_cells_V": {"mean": -0.796, "standard_error": 0.071, "cells": 125, "mean_from_the_stack_with_no_layer": -0.527}, "r2SCAN": {"vacuum_step_hafnia_less_silica_eV": -0.718, "slab_gap_eV": 2.842, "highest_filled_state_shares": {"O": 0.95, "Si": 0.0, "Hf": 0.04, "Po": 0.0, "Lu": 0.0}, "lowest_empty_state_shares": {"O": 0.47, "Si": 0.01, "Hf": 0.06, "Po": 0.46, "Lu": 0.01}, "threshold_shift_V": -0.577, "largest_force_left_eV_per_angstrom": 0.184, "dopants": {"Lu": {"effective_coordination_number": 5.34, "oxygen_bond_angstrom": 2.247, "share_of_its_oxygens_on_Si": 0.33, "share_of_its_oxygens_on_Hf": 0.92}, "Po": {"effective_coordination_number": 3.62, "oxygen_bond_angstrom": 2.069, "share_of_its_oxygens_on_Si": 0.14, "share_of_its_oxygens_on_Hf": 0.86}}, "Si_O_Si_bridges": 39, "oxygens_on_one_Si": 18, "O_O_bonds": 0}, "structure_from_the_learned_potentials": {"cell_angstrom": [10.5, 10.5, 30.0], "elements": "O O Si O O O O Si O O O Si O O O Si O Si Si O O O O O O O Si O Si Si O O O Si O O Si O Si O Si O O O O Si O O Si O Si O O O O Si O O Si O O Si Si O O Si Si O Si Si O O O O Hf O O O O O O O O O Hf Hf O Hf Hf O O Hf O Hf O O O Hf O Hf Hf O O O O O O Hf Hf O O O Hf Hf O O Hf O Hf O O Hf O O O Hf O O O O Hf Hf O Hf O O O Hf O O O O Hf Hf Po Lu Po O O Po O O O Po O O O Po O O Lu O O Po O O O", "tags": "10001001100001100100101100100110101011111001100111110011100001001111001122121112221222121112211211212121222122111212121122221221111222112111212111111111111111111111111", "positions_angstrom": [[6.289, 8.968, 10.177], [10.329, 9.98, 5.724], [3.38, 1.358, 6.427], [6.757, 5.049, 8.621], [0.917, 9.434, 10.101], [6.169, 8.656, 5.924], [4.841, 9.188, 8.106], [2.205, 0.592, 13.783], [9.062, 0.335, 14.002], [3.032, 5.545, 5.499], [8.821, 7.913, 5.8], [7.364, 7.682, 6.467], [7.902, 3.769, 6.652], [8.171, 7.243, 10.709], [3.216, 2.056, 10.642], [0.332, 0.782, 6.542], [10.494, 8.426, 7.832], [4.243, 2.052, 9.394], [10.331, 9.633, 8.921], [9.469, 2.91, 8.648], [0.724, 0.649, 16.772], [4.723, 3.605, 9.248], [4.229, 8.407, 13.187], [5.335, 0.867, 9.66], [10.488, 4.592, 6.944], [1.016, 7.548, 5.533], [8.836, 2.809, 10.146], [3.54, 8.05, 6.161], [9.413, 3.357, 7.087], [3.04, 7.353, 12.998], [3.539, 5.891, 12.628], [0.295, 0.471, 8.146], [9.599, 3.955, 11.059], [10.304, 8.426, 6.202], [2.08, 7.793, 11.733], [1.853, 0.997, 6.106], [2.132, 9.313, 11.136], [1.846, 10.25, 12.435], [3.292, 2.754, 12.099], [9.216, 8.416, 12.737], [8.45, 4.57, 13.896], [9.912, 2.078, 6.22], [6.963, 6.157, 6.164], [5.92, 5.406, 10.996], [1.102, 4.724, 9.48], [3.625, 4.202, 6.265], [1.872, 6.428, 7.664], [1.064, 1.558, 14.298], [7.679, 8.363, 9.597], [3.594, 9.541, 10.437], [6.105, 4.306, 9.872], [8.353, 5.389, 15.287], [3.558, 1.579, 8.034], [3.666, 2.724, 5.575], [1.823, 3.5, 12.221], [4.994, 9.767, 9.619], [6.937, 6.988, 13.215], [4.324, 0.111, 5.96], [2.386, 6.914, 6.18], [5.187, 4.408, 6.632], [7.48, 7.823, 8.067], [9.352, 9.23, 14.139], [4.714, 9.126, 6.505], [2.556, 3.998, 7.488], [9.243, 3.143, 13.97], [8.304, 7.124, 12.34], [1.314, 7.892, 15.501], [8.956, 1.474, 10.991], [6.7, 4.818, 7.009], [1.29, 4.928, 7.9], [5.382, 5.834, 14.997], [8.826, 9.519, 9.497], [6.355, 5.708, 24.437], [1.105, 8.462, 22.676], [5.062, 10.053, 13.979], [1.097, 5.735, 22.485], [6.262, 0.278, 12.669], [4.606, 3.554, 12.48], [3.371, 6.903, 19.178], [4.609, 8.464, 22.665], [4.608, 0.489, 22.48], [6.356, 0.458, 24.432], [0.889, 5.001, 18.317], [2.853, 5.71, 24.431], [9.858, 9.582, 22.974], [8.104, 1.745, 24.069], [8.059, 9.43, 18.645], [8.104, 6.994, 24.067], [4.485, 0.344, 20.136], [6.203, 4.4, 20.782], [7.393, 1.53, 19.053], [4.605, 1.747, 24.063], [4.604, 3.213, 22.674], [6.366, 3.297, 19.09], [10.348, 4.388, 20.666], [9.855, 8.147, 24.501], [5.692, 1.238, 15.146], [1.077, 0.094, 20.347], [6.353, 8.15, 24.488], [7.726, 7.457, 19.072], [4.605, 6.999, 24.058], [8.699, 0.746, 16.67], [6.353, 2.899, 24.498], [4.927, 2.192, 19.872], [1.101, 3.21, 22.674], [9.852, 5.705, 24.437], [8.111, 8.459, 22.676], [6.774, 7.249, 15.509], [9.85, 4.329, 22.967], [9.852, 2.897, 24.494], [8.484, 8.436, 15.233], [9.945, 1.465, 20.239], [10.01, 1.884, 15.433], [2.852, 4.33, 22.967], [8.445, 4.116, 18.559], [2.858, 8.149, 24.488], [4.741, 5.78, 20.377], [9.858, 0.457, 24.446], [9.527, 5.574, 17.077], [6.308, 10.026, 20.774], [2.852, 2.898, 24.494], [2.858, 9.582, 22.963], [8.111, 0.483, 22.489], [4.606, 5.734, 22.481], [7.223, 3.164, 10.277], [1.103, 1.746, 24.066], [2.86, 0.458, 24.43], [3.298, 1.951, 16.618], [5.021, 4.926, 18.445], [2.818, 4.852, 20.791], [8.183, 0.269, 20.385], [6.355, 4.331, 22.968], [8.102, 3.206, 22.674], [1.102, 6.996, 24.065], [2.317, 8.505, 16.64], [0.816, 9.424, 18.75], [8.102, 5.734, 22.485], [2.721, 0.103, 17.263], [9.526, 6.704, 19.036], [6.192, 7.108, 20.194], [1.1, 0.487, 22.485], [5.453, 7.557, 17.21], [6.362, 9.582, 22.963], [5.451, 5.346, 12.929], [4.715, 2.916, 15.633], [7.799, 1.631, 12.715], [3.887, 6.394, 17.286], [9.785, 9.574, 20.891], [7.036, 3.989, 13.334], [10.245, 3.171, 18.905], [2.872, 9.76, 20.897], [4.632, 10.333, 18.131], [0.299, 6.846, 16.213], [0.737, 5.013, 11.437], [3.409, 1.58, 13.236], [0.401, 9.093, 14.784], [9.12, 5.724, 12.817], [9.891, 9.57, 17.278], [6.062, 2.687, 17.122], [3.079, 10.327, 14.921], [6.542, 0.416, 17.096], [10.093, 3.573, 16.532], [2.411, 0.984, 19.093], [1.124, 5.992, 20.171], [6.076, 9.221, 15.435], [2.119, 7.156, 14.327], [7.764, 6.702, 17.249]]}, "structure_after_r2SCAN": {"cell_angstrom": [10.5, 10.5, 30.0], "elements": "O O Si O O O O Si O O O Si O O O Si O Si Si O O O O O O O Si O Si Si O O O Si O O Si O Si O Si O O O O Si O O Si O Si O O O O Si O O Si O O Si Si O O Si Si O Si Si O O O O Hf O O O O O O O O O Hf Hf O Hf Hf O O Hf O Hf O O O Hf O Hf Hf O O O O O O Hf Hf O O O Hf Hf O O Hf O Hf O O Hf O O O Hf O O O O Hf Hf O Hf O O O Hf O O O O Hf Hf Po Lu Po O O Po O O O Po O O O Po O O Lu O O Po O O O", "tags": "10001001100001100100101100100110101011111001100111110011100001001111001122121112221222121112211211212121222122111212121122221221111222112111212111111111111111111111111", "positions_angstrom": [[6.286, 8.973, 10.177], [10.329, 9.98, 5.724], [3.38, 1.358, 6.427], [6.757, 5.049, 8.621], [0.928, 9.446, 10.069], [6.169, 8.656, 5.924], [4.841, 9.188, 8.106], [2.012, 0.654, 13.74], [8.853, 0.328, 13.917], [3.032, 5.545, 5.499], [8.821, 7.913, 5.8], [7.364, 7.682, 6.467], [7.902, 3.769, 6.652], [8.105, 7.177, 10.64], [3.17, 2.041, 10.622], [0.332, 0.782, 6.542], [10.494, 8.426, 7.832], [4.227, 2.056, 9.396], [10.331, 9.633, 8.921], [9.469, 2.91, 8.648], [0.362, 0.535, 16.674], [4.723, 3.605, 9.248], [4.063, 8.342, 13.248], [5.311, 0.864, 9.674], [10.488, 4.592, 6.944], [1.016, 7.548, 5.533], [8.802, 2.805, 10.131], [3.54, 8.05, 6.161], [9.413, 3.357, 7.087], [2.848, 7.325, 13.029], [3.311, 5.869, 12.578], [0.295, 0.471, 8.146], [9.57, 3.934, 11.041], [10.304, 8.426, 6.202], [1.933, 7.832, 11.765], [1.853, 0.997, 6.106], [2.106, 9.322, 11.126], [1.799, 10.322, 12.365], [3.168, 2.77, 12.062], [9.045, 8.414, 12.632], [8.263, 4.557, 13.81], [9.912, 2.078, 6.22], [6.963, 6.157, 6.164], [5.793, 5.46, 10.941], [1.114, 4.762, 9.488], [3.625, 4.202, 6.265], [1.872, 6.428, 7.664], [0.823, 1.556, 14.243], [7.667, 8.36, 9.583], [3.591, 9.5, 10.458], [6.075, 4.333, 9.867], [8.163, 5.37, 15.19], [3.558, 1.579, 8.034], [3.666, 2.724, 5.575], [1.706, 3.504, 12.167], [4.981, 9.759, 9.624], [6.772, 7.002, 13.121], [4.324, 0.111, 5.96], [2.386, 6.914, 6.18], [5.187, 4.408, 6.632], [7.48, 7.823, 8.067], [9.148, 9.231, 14.026], [4.714, 9.126, 6.505], [2.556, 3.998, 7.488], [9.015, 3.111, 13.886], [8.161, 7.094, 12.27], [1.049, 7.886, 15.466], [8.86, 1.44, 10.932], [6.7, 4.818, 7.009], [1.29, 4.928, 7.9], [5.139, 5.877, 14.902], [8.829, 9.501, 9.504], [5.823, 5.618, 24.358], [0.573, 8.372, 22.597], [4.846, 10.071, 13.944], [0.565, 5.644, 22.406], [6.067, 0.262, 12.64], [4.479, 3.573, 12.432], [2.949, 6.938, 19.111], [4.077, 8.374, 22.585], [4.076, 0.399, 22.4], [5.823, 0.368, 24.353], [0.412, 4.977, 18.305], [2.321, 5.619, 24.352], [9.326, 9.492, 22.895], [7.571, 1.655, 23.99], [7.56, 9.408, 18.506], [7.572, 6.904, 23.987], [3.984, 0.271, 20.074], [5.683, 4.338, 20.723], [6.932, 1.508, 19.021], [4.073, 1.657, 23.984], [4.072, 3.122, 22.595], [5.87, 3.246, 19.047], [9.799, 4.35, 20.613], [9.323, 8.057, 24.422], [5.383, 1.245, 15.11], [0.566, -0.032, 20.24], [5.821, 8.059, 24.409], [7.153, 7.424, 18.874], [4.073, 6.909, 23.979], [8.35, 0.774, 16.612], [5.821, 2.809, 24.419], [4.425, 2.122, 19.786], [0.569, 3.12, 22.594], [9.32, 5.615, 24.358], [7.579, 8.369, 22.597], [6.516, 7.276, 15.386], [9.318, 4.239, 22.887], [9.32, 2.807, 24.415], [8.231, 8.464, 15.096], [9.461, 1.364, 20.071], [9.733, 1.844, 15.378], [2.319, 4.24, 22.887], [7.981, 4.059, 18.44], [2.326, 8.058, 24.408], [4.248, 5.74, 20.332], [9.326, 0.366, 24.366], [9.217, 5.552, 17.028], [5.795, 9.945, 20.673], [2.32, 2.808, 24.414], [2.326, 9.491, 22.884], [7.578, 0.393, 22.409], [4.074, 5.644, 22.402], [7.19, 3.201, 10.315], [0.571, 1.655, 23.986], [2.327, 0.367, 24.351], [2.897, 2.034, 16.511], [4.553, 4.898, 18.369], [2.281, 4.839, 20.682], [7.684, 0.175, 20.313], [5.823, 4.24, 22.889], [7.569, 3.116, 22.595], [0.57, 6.906, 23.986], [2.026, 8.55, 16.594], [0.22, 9.247, 18.714], [7.57, 5.643, 22.406], [2.407, 0.146, 17.127], [8.973, 6.672, 18.989], [5.709, 7.038, 20.112], [0.568, 0.397, 22.406], [5.285, 7.502, 17.287], [5.829, 9.492, 22.884], [5.265, 5.387, 12.861], [4.376, 2.905, 15.555], [7.603, 1.651, 12.59], [3.603, 6.478, 17.288], [9.254, 9.487, 20.819], [6.836, 4.032, 13.25], [9.749, 3.12, 18.846], [2.358, 9.672, 20.813], [4.243, 10.332, 18.039], [0.016, 6.873, 16.198], [0.664, 5.019, 11.4], [3.234, 1.671, 13.281], [0.173, 9.056, 14.68], [8.966, 5.711, 12.762], [9.462, 9.519, 17.167], [5.643, 2.692, 17.071], [2.848, 10.349, 14.873], [6.2, 0.434, 17.091], [9.768, 3.51, 16.5], [1.926, 0.855, 18.975], [0.574, 5.94, 20.158], [5.8, 9.22, 15.427], [1.908, 7.1, 14.346], [7.52, 6.724, 17.039]]}, "run_times": ["melt and quench of 2 cells with the learned potential PET-MAD, 64 runs (167 atoms): 2,198 to 5,566 s each on 4 vCPUs (AMD EPYC, Intel Xeon).", "r²SCAN relaxation, 126 runs (167 atoms): 464 to 2,508 s each on 16 vCPUs (AMD EPYC, Intel Xeon).", "HSE06 single point, 4 runs (167 atoms): 649 to 1,400 s each on 16 vCPUs (AMD EPYC, Intel Xeon)."]}